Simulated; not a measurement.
{"formula": "Ga7Se10", "space_group": "R32", "property": "point defect", "of": {"defect": "As on Se's site", "site": ["Se", "18f", 0.0311, 0.465, 0.393]}, "method": {"name": "r²SCAN+rVV10 supercell at one k-point, searched from several starting structures in PBEsol, corrected for its size, and set against HSE06's band edges", "program": "VASP 6.6.1, with our DFT code for the band edges and the permittivity, and pydefect 0.10.1 for the correction", "known_error": "Twenty-four acceptors' levels were 0.26 eV from measured ones on average, and mostly too deep; formation energies were 0.5 eV off for Schottky and Frenkel pairs, nearly all in halides, and a like calculation of neutral oxygen vacancies was 0.8 eV off."}, "notes": ["Charges from +1 to −1 were calculated, in a supercell of 68 atoms whose images lie 13.3 Å apart. There, at one mean-value k-point, away from Γ, VASP relaxed twelve defect structures with PBEsol, and then, with r²SCAN+rVV10, the best at each charge that the defect held. A relaxation stops, often at its first step in the second functional, once it is predicted to gain under 4 meV more in the first or 8 meV in the second, and that gain is counted. One that runs out of steps may have up to 50 meV left. The size correction (after Kumagai and Oba) uses a static permittivity of 9.0 to 11.2 by axis. Of three sites it is on the one that is lowest at a charge of −1, by 0.12 and 0.76 eV in PBEsol. Its other charges were started only there, and on another site its levels may differ. Of the five sites that Se has, only three were calculated.", "The remaining notes are on the crystal's structure and ground state.", "The gap in r²SCAN+rVV10 is typically 20 to 30% too narrow, by our tests."], "caution": "Some of these results are doubtful; see the notes after them.", "values": {"host_band_gap_eV": 2.55, "stable_charges": [1, 0, -1], "transition_levels": [{"charges": "+1/0", "above_valence_band_eV": null, "below_conduction_band_eV": null}, {"charges": "0/-1", "above_valence_band_eV": null, "below_conduction_band_eV": null}], "formation_energy_with_fermi_level_at_valence_band_top_eV": {"+1": 0.72, "0": null, "-1": 1.72}, "formation_energy_with_fermi_level_in_mid_gap_eV": 0.45, "growth_for_these_energies": {"favours_the_defect": "most", "chemical_potentials_from_elements_at_0_K_eV": {"As": -0.29, "Se": -0.77}, "in_equilibrium_with": ["solid GaSe from the Materials Project", "solid GaAs from the Materials Project"]}, "unpaired_electrons": {"+1": 0, "0": 1, "-1": 0}}, "structure": {"cell": {"a": 13.298, "c": 16.694}, "sites": [["Ga", "6c", 0, 0, 0.0733], ["Ga", "18f", 0.0047, 0.4179, 0.7494], ["Ga", "18f", 0.0794, 0.1938, 0.2713], ["Se", "6c", 0, 0, 0.3306], ["Se", "9d", 0.5861, 0, 0], ["Se", "9e", 0.1749, 0, 0.5], ["Se", "18f", 0.0311, 0.465, 0.393], ["Se", "18f", 0.0557, 0.8648, 0.1311]], "relaxed_in": "r²SCAN+rVV10", "starting_structure": "a guess, made by putting other elements into another crystal's structure, and relaxing or resizing it with learned potentials"}, "ground_state": {"method": "r²SCAN+rVV10", "program": "our DFT code", "energy_above_hull_meV_per_atom": 3, "magnetic_order": "none"}, "notes_on_the_results": {"notes": ["Aligned by the mean electrostatic potential, HSE06's valence-band top lies 0.31 eV below r²SCAN+rVV10's, and its conduction-band bottom 0.25 eV above r²SCAN+rVV10's, whose gap is 1.99 eV with the supercell's settings. Unless it is said below, a deep level stays put while those edges move, so its depth changes by that edge's shift.", "At a charge of −1, it has 3 Ga at 2.43 Å, where Se had 3 Ga at 2.46 Å. At a charge of 0, with one unpaired electron and 88% of the atoms' spin on three Se, it has 3 Ga at 2.42 Å, where Se had 3 Ga at 2.46 Å. At a charge of +1, it has 3 Ga at 2.40 to 2.44 Å, where Se had 3 Ga at 2.46 Å, and lies 0.3 Å off the site, and 2 Se atoms have moved 1.3 Å off their sites.", "These energies put the crystal 3 meV per atom above its competing phases of other formulas, which is within the functional's error, so it is taken as level with them, which narrows the chemical potentials' range or fixes them.", "At a charge of 0 the defect can capture an electron from the conduction-band bottom, which frees 2.04 eV. Its luminescence isn't settled, since its level (0/−1) turns on whether one of its orbitals moves with a band edge, which is in doubt, so these numbers are only for information. The atoms then move, by 8.4 amu^½ Å in mass-weighted distance, and give 0.68 eV to phonons, so the emission peaks at 1.36 eV. Of that relaxation, 0.08 eV is the correction for the cell's size, mostly for the ions' polarisation beyond it. The motion and its forces are only those within the cell. By the forces that set off that motion, the phonons' mean energy is 15 meV, and so the Huang–Rhys factor is 45. That makes the band 0.24 eV wide at half its height in the cold, and 0.45 eV at 300 K. The two states' parabolas cross 0.67 eV up, which is the classical barrier to capture without light. Any error in HSE06's gap passes into these energies.", "At a charge of +1 at least one starting structure didn't settle, or rearranged the whole cell, and is left out.", "These numbers aren't settled, and are only for information. With the Fermi level at the valence-band top, the formation energy came out at 1.21 eV at a charge of 0. Counted from the valence-band top, the runs put the level (+1/0) at 0.49 eV and the level (0/−1) at 0.52 eV.", "With the Fermi level less than 0.83 eV below the conduction-band bottom its energy is below zero, so it would form until it had pushed the Fermi level back.", "The energy at a charge of 0 and the levels beside it aren't settled, since they turn on whether one of its orbitals shifts with a band edge from r²SCAN to HSE06. Only the nearest neighbours are listed, so longer bonds may be left out. HSE06 often makes so wide a gap too narrow, by a few tenths of an eV or, in the widest, by over 2 eV, so levels may lie further from one edge or both than is given, and one just inside the true gap may be missed. The edges' error also passes into the formation energies of charged states, and of those with a shallow or localised carrier."]}, "run_times": {"this_property": ["Our DFT code, r²SCAN single point (34 atoms, 3×3×3 k-mesh): 56 s on 4 vCPUs (AMD EPYC).", "Our DFT code, r²SCAN single point (34 atoms, 54 k-points): 32 s on 16 vCPUs (AMD EPYC).", "Our DFT code, r²SCAN single point with band energies, 2 runs (34 atoms, 3×3×3 k-mesh): 30 s (bands at 11 k-points) and 41 s (bands at 25 k-points) on 16 vCPUs (AMD EPYC).", "Our DFT code, HSE06 single point with band energies (34 atoms, 2×2×2 k-mesh, bands at 3 k-points): 4.3 min on 32 vCPUs (AMD EPYC).", "Our DFT code, r²SCAN single point with band energies (34 atoms, 3×3×3 k-mesh, bands at 4 k-points): 23 s on 16 vCPUs (AMD EPYC).", "Our DFT code, r²SCAN DFPT Γ-point phonons, permittivity and Born charges with their ground state (34 atoms, 3×3×3 k-mesh, further k-points of its own for the field's response): 6.1 min on 16 vCPUs (AMD EPYC).", "pydefect, finite-size charge corrections, 13 runs: 2 s each on 4 vCPUs, summing to 26 s.", "Its runs, timed or not, include those on the perfect crystal, and any on an element, but not those behind its hull of competing phases."]}}